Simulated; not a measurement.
{"formula": "YBi(PO4)2", "space_group": "I-4m2", "property": "point defect", "of": {"defect": "Cl on O's site", "site": ["O", "8i", 0.3247, 0, 0.0966]}, "method": {"name": "HSE06 supercell at one k-point, with the atoms held where r²SCAN left them after a search in PBEsol, and corrected for its size", "program": "VASP 6.6.1, with our DFT code for the band gap and the permittivities, and pydefect 0.10.1 for the correction"}, "notes": ["Only the nearest neighbours are listed, so longer bonds may be left out.", "In such a compound of Bi, HSE06's gap may be too wide as well as too narrow, and the levels' depths err with it.", "The remaining notes are on the crystal's structure and ground state.", "With spin–orbit coupling a gap in r²SCAN is usually too narrow, so it needn't be nearer the real one than the gap without."], "structure": {"cell": {"a": 7.015, "c": 6.11}, "sites": [["Y", "2a", 0, 0, 0], ["Bi", "2c", 0, 0.5, 0.25], ["P", "2b", 0, 0, 0.5], ["P", "2d", 0, 0.5, 0.75], ["O", "8i", 0.1696, 0, 0.6606], ["O", "8i", 0.3247, 0, 0.0966]], "relaxed_in": "r²SCAN", "starting_structure": "a calculated one, made by putting other elements into a structure from the Materials Project or the Crystallography Open Database and relaxing it with the learned potential PET-OMat"}, "values": {"host_band_gap_eV": 6.24, "stable_charges": [1, -1], "transition_levels": [{"charges": "+1/-1", "above_valence_band_eV": 3.85, "below_conduction_band_eV": 2.39}]}, "ground_state": {"method": "r²SCAN", "program": "our DFT code", "energy_above_hull_meV_per_atom": 22, "magnetic_order": "none"}, "notes_on_the_results": {"notes": ["Charges from +1 to −1 were calculated, in a supercell of 72 atoms whose images lie 9.9 Å apart. There, at one mean-value k-point, away from Γ, VASP relaxed 13 defect structures with PBEsol, and then, with r²SCAN, the best at each charge that the defect held. A relaxation stops, often at its first step in the second functional, once it is predicted to gain under 4 meV more in the first or 8 meV in the second, and that gain is counted. One that runs out of steps may have up to 50 meV left. The size correction (after Kumagai and Oba) uses a static permittivity of 13.4 to 16.6 by axis. Of two sites it is on the one that is lowest at a charge of +1, by 0.11 eV in PBEsol. Its other charges were started only there, and on another site its levels may differ.", "VASP then ran HSE06 on three of the defect's structures and on the perfect cell, with the atoms held. Those are the states that were stable in r²SCAN or might become so, and the hybrid hasn't tested any other charge. The valence-band top is the perfect cell's highest level, moved by r²SCAN's step from its k-point to the true top, and the gap of 6.2 eV is HSE06's by our DFT code. These values leave out spin–orbit coupling, which narrows the ground state's gap by 1.26 eV.", "As the Fermi level rises through the gap, the defect's charge goes from +1 to −1. (+1/−1) lies 3.85 eV above the valence-band top and 2.39 eV below the conduction-band bottom. It takes more than one electron at once (negative U), and there the charge 0 lies 0.61 eV higher.", "Counting from the valence-band top, the study from r²SCAN's energies, in the same gap, has (+1/−1) at 3.79 eV.", "At a charge of +1, it has 1 P at 2.05 Å, 1 Y at 2.64 Å and 1 Bi at 2.81 Å, where O had 1 P at 1.55 Å, 1 Y at 2.35 Å and 1 Bi at 2.45 Å, and lies 0.3 Å off the site. At a charge of −1, it has 1 Y at 2.56 Å, 1 Bi at 2.62 Å, 6 O at 2.89 to 3.00 Å and 1 P at 2.97 Å, where O had 1 P at 1.55 Å, 1 Y at 2.35 Å, 1 Bi at 2.45 Å and 6 O at 2.46 to 2.97 Å, and lies 0.3 Å off the site, and one P atom has moved 1.4 Å away from the defect's site.", "The remaining notes are on the crystal's structure and ground state.", "Without spin–orbit coupling, a wide gap in r²SCAN of an oxide of Bi is typically within about 10% of the measured edge of absorption."], "on_the_method": {"known_error": "Twenty donors' levels were 0.13 eV from measured ones on average, but the eight deeper than 0.1 eV were 0.3 off and the worst 1.2."}}, "run_times": {"this_property": ["Our DFT code, r²SCAN single point (12 atoms, 4×4×4 k-mesh): 8 s on 4 vCPUs (AMD EPYC).", "Our DFT code, HSE06 single point with band energies (12 atoms, 32 k-points, bands at 2 k-points): 12 s on 16 vCPUs (AMD EPYC).", "Our DFT code, r²SCAN single point with band energies (12 atoms, 5×5×5 k-mesh, bands at 4 k-points): 9 s on 4 vCPUs (Intel Xeon).", "Our DFT code, r²SCAN DFPT Γ-point phonons, permittivity and Born charges with their ground state (12 atoms, 4×4×4 k-mesh, further k-points of its own for the field's response): 21 s on 16 vCPUs (AMD EPYC).", "pydefect, finite-size charge corrections, 13 runs: 1 to 3 s each on 4 vCPUs, summing to 29 s.", "Its runs, timed or not, include those on the perfect crystal, and the semilocal search for the defect's structures."]}}